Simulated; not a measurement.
{"formula": "BaF2", "space_group": "Fm-3m", "property": "point defect", "of": {"defect": "Nd on Ba's site"}, "method": {"name": "HSE06 supercell at one k-point, with the atoms held where r²SCAN left them after a search in PBEsol, and corrected for its size, with the 4f electrons of Nd held in the core, as many as Nd³⁺ has", "program": "VASP 6.6.1, with our DFT code for the band gap and the permittivities, and pydefect 0.10.1 for the correction", "known_error": "This sort of defect wasn't checked systematically, but donors' levels deeper than 0.1 eV were 0.3 eV from measured ones on average, and anion vacancies' 0.5 eV; any level at which the 4f shell of Nd gains or loses an electron is missing, and so is any charge that needs one."}, "notes": ["The remaining notes are on the crystal's structure and ground state.", "The gap of a halide in r²SCAN is typically 25 to 35% too narrow, by our tests."], "caution": "Some of these results are doubtful; see the notes after them.", "structure": {"cell": {"a": 6.194}, "sites": [["Ba", "4a", 0, 0, 0], ["F", "8c", 0.25, 0.25, 0.25]], "relaxed_in": "r²SCAN", "starting_structure": "a measured one from the Crystallography Open Database"}, "values": {"host_band_gap_eV": 8.77, "stable_charges": null, "transition_levels": [{"charges": "+1/-1", "above_valence_band_eV": null, "below_conduction_band_eV": null}, {"charges": "-1/-2", "above_valence_band_eV": null, "below_conduction_band_eV": null}]}, "ground_state": {"method": "r²SCAN", "program": "our DFT code", "energy_above_hull_meV_per_atom": 0, "magnetic_order": "none"}, "notes_on_the_results": {"notes": ["Charges from +1 to −3 were calculated, in a supercell of 48 atoms whose images lie 10.7 Å apart. There, at one mean-value k-point, away from Γ, VASP relaxed 19 defect structures with PBEsol, and then, with r²SCAN, the best at each charge that the defect held. A relaxation stops, often at its first step in the second functional, once it is predicted to gain under 4 meV more in the first or 8 meV in the second, and that gain is counted. One that runs out of steps may have up to 50 meV left. The size correction (after Kumagai and Oba) uses a static permittivity of 7.7.", "VASP then ran HSE06 on four of the defect's structures and on the perfect cell, with the atoms held. Those are the states that were stable in r²SCAN or might become so, and the hybrid hasn't tested any other charge. The valence-band top is the perfect cell's highest level, moved by r²SCAN's step from its k-point to the true top, and the gap of 8.8 eV is HSE06's by our DFT code.", "As the Fermi level rises through the gap, the defect's charge seems to go from +1 to −1, then −2. (+1/−1) isn't settled: at a charge of 0, the study in r²SCAN, with self-interaction taken out, traps its electron, and the hybrid binds it less than that study does, and by under 0.6 eV if at all, on a structure from that study. Whatever that state's energy, the charges +1 and −1 cross 8.43 eV above the valence-band top and 0.33 eV below the conduction-band bottom, so the donor level is at least that deep. The charge of −1 may not be stable at all, since the state at a charge of 0 may lie lower. (−1/−2) isn't settled, and came out 8.54 eV above the valence-band top and 0.23 eV below the conduction-band bottom.", "Counting from the valence-band top, the study from r²SCAN's energies, in the same gap, has (+1/0) at 7.54 eV. That study's energy at a charge of 0 isn't plain r²SCAN's, whose self-interaction tends to spread a carrier. The trapped electron's energy is taken from its orbital, as calculated in the same structure without that carrier. Not all of that study's levels are settled.", "At a charge of +1, it has 8 F at 2.42 Å, where Ba had 8 F at 2.68 Å. At a charge of −1, it has 8 F at 2.39 Å, where Ba had 8 F at 2.68 Å. At a charge of −2, with three unpaired electrons and 55% of the atoms' spin on one Nd and six Ba, it has 8 F at 2.36 to 2.49 Å, where Ba had 8 F at 2.68 Å.", "With self-interaction taken out, the study in r²SCAN traps an electron 1.22 eV from the conduction-band bottom, at a charge of 0. Methods can differ by half an eV or more on such a carrier, even on one structure.", "The 4f electrons of Nd are held in the core, so any band edge, level or trapping that they would bring is left out. That near the conduction-band bottom, and at so high a charge, (−1/−2) may not lie in the gap at all, given the error of the correction for the cell's size.", "These further numbers aren't settled. A state at a charge of 0 isn't counted, since a carrier is bound less than in r²SCAN with its self-interaction taken out. If it is counted, then by HSE06's own states, at +1, 0, −1 and −2, the metastable (+1/0) lies 0.17 eV below the conduction-band bottom.", "Each charge's spin was chosen at a k-point that splits degenerate levels, and in PBEsol unless another came close there, so a higher one may be the true one. This Nd has its usual valence at a charge of +1, so at −1 and −2 the last electrons may be trapped on the host's atoms beside it. Only the nearest neighbours are listed, so longer bonds may be left out.", "No starting structure put a second electron into the first one's distortion, so a state with two may lie lower than any here, which would deepen its level or add one.", "HSE06 often makes so wide a gap too narrow, by a few tenths of an eV or, in the widest, by over 2 eV, so levels may lie further from one edge or both than is given, and one just inside the true gap may be missed."]}, "run_times": {"this_property": ["Our DFT code, r²SCAN single point (3 atoms, 6×6×6 k-mesh): 4 s on 4 vCPUs (AMD EPYC).", "Our DFT code, HSE06 single point with band energies (3 atoms, 5×5×5 k-mesh, bands at 2 k-points): 8 s on 16 vCPUs (AMD EPYC).", "Our DFT code, r²SCAN single point with band energies (3 atoms, 7×7×7 k-mesh, bands at 4 k-points): 4 s on 4 vCPUs (AMD EPYC).", "Our DFT code, r²SCAN DFPT Γ-point phonons, permittivity and Born charges with their ground state (3 atoms, 6×6×6 k-mesh, further k-points of its own for the field's response): 9 s on 4 vCPUs (AMD EPYC).", "pydefect, finite-size charge corrections, 32 runs: 2 to 3 s each on 4 vCPUs, summing to 73 s.", "Its runs, timed or not, include those on the perfect crystal, and the semilocal search for the defect's structures."]}}